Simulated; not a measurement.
{"fragment": "H", "formula": "H", "covered_by": "acac*, 4 in the cell, or 2.5 a nm²", "abbreviations": {"acac": "acetylacetonate, C5H7O2"}, "face": "Ru(0001)", "about": "Part of a network of reactions for the thermal atomic layer deposition of Ru on itself. The slab was cut from the crystal at rev-vdW-DF2's lattice (a = 2.711, c = 4.276 Å), and is 6.4 Å thick, with its lowest 50% of atoms held. In rev-vdW-DF2's tests of this slab with Cl, CO and an adatom, a finer k-mesh than the energies' moved an energy of adsorption by up to 0.01 eV (0.5%), a wider cell (where the site was the same) by 0.01 eV (0.6%), and more held layers by 0.07 eV (3.3%), where the percentages are of those energies' mean size.", "method": "Plane-wave PAW DFT in our DFT code. rev-vdW-DF2 made the structures and vibrations, from starts that learned potentials proposed, and r²SCAN+rVV10, optB88-vdW and RPBE are single points on those structures. optB88-vdW is close kin to rev-vdW-DF2, so their agreement shows little. RPBE has no dispersion, so it binds large fragments too weakly, to the slab and to each other. A star marks what is adsorbed. Energies are electronic, with no zero-point energy unless they say so. PET-MAD ran with D3 dispersion. The slab is Ru100, with its lowest 50 atoms held, in a cell of 1.59 nm² by 25 Å, with a dipole correction. Its k-mesh is 2×2 shifted for structures and 3×3 shifted for energies, which are extrapolated from a Gaussian smearing of 0.2 eV. Each energy had a search for lower electronic states. rev-vdW-DF2's also tested for a magnet, and the other methods have spin only where it found one. In a bond or a structure the slab's atoms are marked (s) and the layer's (l), and z is from the slab's highest atom under the layer alone. Atoms count as bonded within 1.22 times the sum of their covalent radii plus 0.1 Å, and hollows of different stacking aren't told apart. Wavenumbers are with the slab held still, so by the reduced mass the stretch of a bond to one of its atoms is too low, by up to about half where that atom is much the lighter. The layer is held still too, so the stretch of a heavy atom's bond to one of its light atoms can be several times too low. The layer's copies are spectators, and whatever the equation names is added to them. Every structure has that same count, which stay whole on the slab but are arranged anew, and its energy is taken against the layer alone, as its own search arranged it, which needn't be the lowest way. What is added can squeeze the spectators into the rest of a small cell, which can cost more than on a wide face at this coverage. Only a metal atom that is added, bare or in a complex, may bond to spectators, and not if one of its ligands is their like. Any other bond to one counts as another species, and so as another step. Whether such a layer would form, or last at a process's temperature, isn't tested here.", "the_layer_alone_in_rev-vdW-DF2": {"copies_by_their_bonds": {"C to 1 Ru (×2); O to 1 Ru (×2)": 2, "C to 1 Ru (×3); O to 1 Ru; O to 2 Ru": 1, "C to 1 Ru; H to 1 Ru (×2); O to 1 Ru (×2)": 1}}, "known_errors": ["Against 9 binding energies of H, O and small molecules on Ru, Rh and Ir, derived from measurements, the mean absolute error was 0.33 eV (29% of the mean size) in rev-vdW-DF2, 0.49 (43%) in r²SCAN+rVV10, 0.33 (29%) in optB88-vdW and 0.29 (25%) in RPBE. In rev-vdW-DF2, all of them were too strong. RPBE's error is mostly that of NH₃ and two alkanes, which it binds too weakly or not at all. In rev-vdW-DF2, 7 differences between them of over 0.2 eV (0.61 on average) were 25% off, and 100% had the right sign. So rev-vdW-DF2 missed our pass mark (0.2 eV and 25%, with differences under 50% off and 85% right in sign). Trends between faces are barely tested. No measured case had a halogen, a precursor or a large ligand, or was on Mo or a compound.", "That check is of clean faces. Among spectators only two values were checked, water's binding among O on Ru and CO's barrier to burning among O on Rh (with 0.44 of a layer, against the measured 0.5), and the mean absolute error was 0.18 eV (20% of the mean size) in rev-vdW-DF2, 0.33 (37%) in r²SCAN+rVV10, 0.18 (21%) in optB88-vdW and 0.27 (30%) in RPBE. These are too few for a pass.", "A lower arrangement may exist. A fragment that is no step's reactant has seldom had such a start.", "Of 161 random states and tops on covered faces, a search twice as long from another seed found one lower by over 0.1 eV for 29 (18%), by 1.12 eV at most, and only a higher one for 25. It found one for 1 of the 2 that had none.", "In 14 random cases with no spin in the narrower cells, VASP's r²SCAN+rVV10 gave the saddles' heights over their two ends within 0.008 eV of this program's on average (1.0% of their mean size), and 0.04 eV at worst."], "search": "The learned potential PET-MAD relaxed 56 starts, and then 32 changes to the lowest. Another learned potential relaxed the lowest again. DFT relaxed 4 of the proposed structures.", "reaction": "0.5 H2(g) → H*", "its_energy_eV": {"covered": {"rev-vdW-DF2": -0.63, "r²SCAN+rVV10": -0.65, "optB88-vdW": -0.58, "RPBE": -0.54, "range": "0.11 eV, 18% of their mean size (0.07 eV without RPBE)", "signs": "agree"}, "clean": {"rev-vdW-DF2": -0.62, "r²SCAN+rVV10": -0.73, "optB88-vdW": -0.56, "RPBE": -0.47}}, "rise_from_the_clean_face_eV": {"rev-vdW-DF2": -0.01, "r²SCAN+rVV10": 0.08, "optB88-vdW": -0.03, "RPBE": -0.07, "range": "0.15 eV, of values near zero (0.11 eV without RPBE)", "signs": "differ, but only by RPBE's"}, "in_rev-vdW-DF2": {"bonded": "H to 3 Ru", "bonded_on_the_clean_face": "H to 3 Ru", "bonds_to_the_slab_Å": {"H1–Ru(s)": [1.91, 1.91, 1.91]}, "bader_charge_e": -0.28, "work_function_eV": {"the_layer_alone": 3.63, "with_it": 3.47}, "wavenumbers_cm-1": "744 787 1118", "to_the_nearest_spectators_Å": ["H1–H(l) 2.78", "H1–H(l) 3.32", "H1–H(l) 3.60"], "structure_Å": "H1 0.00 0.00 0.98; Ru(s) -0.03 -1.55 -0.13; Ru(s) -1.35 0.77 -0.13; Ru(s) 1.36 0.76 -0.13; H(l) 0.09 1.87 3.03; H(l) 2.83 -1.14 2.29; H(l) -3.42 0.85 1.70"}, "notes": ["Some of the clean face's values are from a cell of another width."], "run_times": ["a search for a fragment's layers with the learned potential PET-MAD (226 atoms): 8,138 s on 16 vCPUs (AMD EPYC).", "anneals by molecular dynamics, and relaxations with a learned potential, and not DFT (156 atoms): 108 s on one shared H100.", "relaxations with a learned potential, and not DFT, 2 runs (156 to 157 atoms): 3 to 4 s each on one shared H100.", "rev-vdW-DF2 relaxation of a slab in our DFT code, 9 runs (156 to 157 atoms): 301 to 3,130 s each on 16 vCPUs (AMD EPYC, Intel Xeon).", "a run of our DFT code that needed more memory (156 atoms): 382 s on 16 vCPUs (AMD EPYC).", "rev-vdW-DF2 single point on a slab in our DFT code, with a search for lower electronic states (156 atoms): 546 s on 32 vCPUs (AMD EPYC).", "a search for a fragment's poses with the learned potential PET-MAD (101 atoms): 45 s on 16 vCPUs (AMD EPYC).", "a search for a fragment's poses among spectators with the learned potential PET-MAD (157 atoms): 623 s on 16 vCPUs (AMD EPYC).", "rev-vdW-DF2 single point on a slab in our DFT code, with a search for lower electronic states, 3 runs (156 to 157 atoms): 96 to 2,996 s each on 16 vCPUs (AMD EPYC, Intel Xeon).", "r²SCAN+rVV10 single point on a slab in our DFT code, with a search for lower electronic states, 2 runs (156 to 157 atoms): 505 to 575 s each on 16 vCPUs (AMD EPYC).", "optB88-vdW single point on a slab in our DFT code, with a search for lower electronic states, 2 runs (156 to 157 atoms): 174 to 453 s each on 16 vCPUs (AMD EPYC, Intel Xeon).", "RPBE single point on a slab in our DFT code, with a search for lower electronic states, 2 runs (156 to 157 atoms): 143 to 167 s each on 16 vCPUs (AMD EPYC).", "rev-vdW-DF2 force constants of an adsorbate by finite differences in our DFT code (157 atoms): 281 s on 16 vCPUs (AMD EPYC)."]}